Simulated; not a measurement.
{"formula": "TlFeVSe3", "space_group": "P2_1/m", "property": "relaxed structure and formation energy", "method": {"name": "r²SCAN", "program": "our DFT code", "known_error": "On compounds other than oxides and halides in our tests, it missed measured formation enthalpies by 0.06 eV per atom and volumes by 1.6% on average. Its competing phases and elements may have used any of our builds. Put on one zero, their energies agreed within 0.13 meV per atom in nine of ten, but about one magnetic run in fifty ended in another state."}, "notes": ["A learned potential took the relaxation's first steps, and DFT finished it. No distortion of lower symmetry was looked for, except any that an order of spins or orbitals brings, so the crystal may be unstable against one.", "The values with spin–orbit coupling rest on a further run, with no atom moved and the spins started along c. All the others leave it out. In our tests on six compounds, our DFT code and VASP differed by 0.01 eV per atom on average in the coupling's effect on the formation energy.", "The hull is built from a list of measured and predicted phases of these elements, in the same method. Most of those were relaxed by a learned potential and then loosely by DFT, which in a few left the potential's cell as it was.", "In our tests the cohesive energies of 22 transition metals missed by 0.4 eV per atom on average, and a compound carries its elements' errors in proportion.", "Without spin–orbit coupling, which lowers free atoms of Tl, Pb, Bi and Po, the cohesive energy is too high.", "A label such as Se1 counts that element's sites, in the structure's order.", "Our list of phases has no other structure of this formula, so none was compared.", "Its gap is called direct or indirect in the zone of the magnetic cell, which is twice as large as the crystal's primitive cell and folds its bands.", "r²SCAN's large moments can open a gap in a chalcogenide or pnictide of Fe, Co or Ni that is really a metal, as FeSe is, though a real gap may also be over twice as wide.", "r²SCAN can choose the wrong magnetic order, or give one to a crystal that really has none."], "caution": "Some of these results are doubtful; see the notes after them.", "structure": {"cell": {"a": 8.247, "b": 3.789, "c": 9.855, "beta": 113.6}, "sites": [["Tl", "2e", 0.0184, 0.25, 0.2431], ["Fe", "2e", 0.4627, 0.25, 0.8741], ["V", "2e", 0.5399, 0.25, 0.3378], ["Se", "2e", 0.2365, 0.25, 0.6377], ["Se", "2e", 0.3299, 0.25, 0.0568], ["Se", "2e", 0.657, 0.25, 0.6254]], "relaxed_in": "r²SCAN", "before_relaxation": {"source": "a calculated one from the Alexandria database", "space_group": "P2_1/m", "cell": {"a": 8.336, "b": 3.575, "c": 9.725, "beta": 112.42}, "sites": [["Tl", "2e", 0.013, 0.25, 0.2273], ["Fe", "2e", 0.4754, 0.25, 0.8944], ["V", "2e", 0.529, 0.25, 0.321], ["Se", "2e", 0.2494, 0.25, 0.6548], ["Se", "2e", 0.3092, 0.25, 0.0595], ["Se", "2e", 0.6542, 0.25, 0.6123]]}}, "values": {"formation_energy_eV_per_atom": -0.69, "energy_above_hull_meV_per_atom": 0, "cohesive_energy_eV_per_atom": 3.86, "band_gap_eV": 0.49, "gap_is_direct": false, "least_direct_gap_eV": 0.6, "density_g_per_cm3": 6.45, "volume_Å3_per_atom": 23.51, "magnetic_order": "antiferromagnetic", "kind_of_order_is_decided_in_this_method": true, "net_moment_μB_per_formula_unit": 0.0, "formation_energy_with_spin_orbit_eV_per_atom": -0.666, "band_gap_with_spin_orbit_eV": 0.48, "dimensions_of_bonding": 3, "is_polar": false, "nearest_neighbours_Å": {"Fe–Se": 2.33, "V–Se": 2.59, "Tl–Se": 3.11}, "neighbours": {"Tl": "8 Se at 3.11 to 3.71 Å and 2 Tl at 3.79 Å", "Fe": "4 Se (1 at 2.33, 1 at 2.45 and 2 at 2.46 Å), 2 V at 2.81 Å and 2 Fe at 2.98 Å [FeSe₄ tetrahedron, angles 101 to 118°]", "V": "6 Se (2 at 2.59, 1 at 2.60 and 3 at 2.61 Å) and 2 Fe at 2.81 Å [VSe₆ octahedron, angles 80 to 104°]", "Se1": "1 Fe at 2.33 Å, 2 V at 2.59 Å and 3 Tl (2 at 3.37 and 1 at 3.57 Å)", "Se2": "3 Fe (1 at 2.45 and 2 at 2.46 Å), 1 V at 2.61 Å and 3 Tl at 3.71 Å", "Se3": "3 V (1 at 2.60 and 2 at 2.61 Å) and 2 Tl at 3.11 Å"}, "shortest_distances_of_other_pairs_Å": {"V–V": 3.79}, "lowest_mixture_of_other_formulas": [{"formula": "V3Se4", "space_group": "C2/m", "share_of_atoms": 0.389, "formation_energy_eV_per_atom": -1.047, "structure_is_from": "the Materials Project"}, {"formula": "Tl2Fe3Se4", "space_group": "P2/c", "share_of_atoms": 0.333, "formation_energy_eV_per_atom": -0.44, "structure_is_from": "the Materials Project"}, {"formula": "TlFeSe2", "space_group": "C2/m", "share_of_atoms": 0.222, "formation_energy_eV_per_atom": -0.49, "structure_is_from": "the Materials Project"}, {"formula": "Tl2Se", "space_group": "P3", "share_of_atoms": 0.056, "formation_energy_eV_per_atom": -0.45, "structure_is_by_analogy": true}], "energy_above_that_mixture_meV_per_atom": -2}, "notes_on_the_results": {"notes": ["Through its 8 Se, Tl shares faces with 2 Tl and 1 V, edges with 4 Tl, 3 Fe and 3 V, and corners with 6 Fe and 6 V. Through its 4 Se, Fe shares edges with 3 Tl, 2 Fe and 2 V, and corners with 6 Tl, 2 Fe (Fe–Se–Fe 101°) and 1 V. Through its 6 Se, V shares a face with 1 Tl, edges with 3 Tl, 2 Fe and 4 V, and corners with 6 Tl and 1 Fe.", "The formation energy is relative to hcp Tl, ferromagnetic bcc Fe, bcc V and trigonal Se.", "Spin–orbit coupling changes the gap by at most a third, and on average narrows the direct gaps by under a third of the least one, so the bands are taken not to be inverted by it. Its band edges weren't searched for again with spin–orbit coupling, so its gap with that may be too wide."]}, "run_times": {"relaxation_and_ground_state": ["The learned potential PET-OMat, first guess at the structure, which DFT may not use (12 atoms): 17 s on 4 vCPUs (Intel Xeon).", "Our DFT code, r²SCAN single point (12 atoms, 40 k-points, spin-polarised): 6.5 min on 4 vCPUs (Intel Xeon).", "Our DFT code, r²SCAN relaxation, 9 runs (spin-polarised): from 18 s (24 atoms, 30 k-points, 2 steps) to 4.6 min (24 atoms, 72 k-points, 17 steps) on 16 vCPUs, summing to 9.1 min.", "Our DFT code, r²SCAN single point (12 atoms, 120 k-points, light settings): 28 s on 4 vCPUs (Intel Xeon).", "Our DFT code, r²SCAN single point, 37 runs (spin-polarised, light settings): from 7 s (12 atoms, 120 k-points) to 59 s (24 atoms, 60 k-points) on 16 vCPUs, summing to 11 min.", "Our DFT code, r²SCAN single point with band energies, 4 runs (24 atoms, spin-polarised): from 16 s (24 k-points, bands at 18 k-points) to 81 s (72 k-points, bands at 66 k-points) on 16 vCPUs, summing to 3.1 min.", "Our DFT code, r²SCAN+SOC single point with band energies (24 atoms, 24 k-points, bands at 18 k-points): 3.0 min on 16 vCPUs (Intel Xeon).", "Together these used 7.5 vCPU-hours."]}}